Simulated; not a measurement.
{"formula": "Sc2Pt4GaAl", "space_group": "P-3m1", "property": "surface energy and work function", "of": {"face": "(1 0 -1 1)", "terminations": ["Al, with Sc at 0.28 Å beneath it as cut", "Sc, with Pt at 0.59 Å beneath it as cut"]}, "method": {"name": "r²SCAN on a slab", "program": "dft", "known_error": "In our r²SCAN tests, work functions were 0.2 eV too low on average and up to 0.7 (37 faces of 16 crystals), and five elements' mean surface energies within 21% of measurement; compounds' are untested."}, "notes": ["The surface stress is rough: in our test on one face of a metal, it went from 0.8 to 1.9 N/m with the mesh and the thickness.", "The cut breaks 14.9 Sc–Pt (2.81 to 2.96 Å), 10.0 Sc–Ga (3.27 Å), 7.5 Pt–Al (2.57 Å), 7.5 Pt–Pt (2.90 to 2.91 Å), 7.5 Sc–Al (3.29 Å) and 5.0 Pt–Ga (2.58 Å) bonds per nm², for the two new faces together.", "The slab's two sides differ, so its energy and stress are their means, and any pair of numbers is in the order of the terminations.", "The slab is bare and stoichiometric. A learned potential (PET-OMat) chose its cut and starting positions, from which r²SCAN relaxed it, with its middle held. A reconstruction may have been missed, and no other thickness was tried.", "The values leave out spin–orbit coupling."], "structure": {"cell": {"a": 4.247, "c": 8.71}, "sites": [["Sc", "2d", "1/3", "2/3", 0.2489], ["Pt", "2d", "1/3", "2/3", 0.5886], ["Pt", "2d", "1/3", "2/3", 0.9096], ["Ga", "1a", 0, 0, 0], ["Al", "1b", 0, 0, 0.5]], "relaxed_in": "r²SCAN", "starting_structure": "a calculated one from the Open Quantum Materials Database", "slab": {"atoms": 32, "thickness_A": 13.6, "surface_cell": {"a": 4.25, "b": 9.69, "gamma": 77.3}}}, "values": {"mean_surface_energy_J_per_m2": 1.66, "work_function_eV": [3.6, 3.62], "mean_tensile_surface_stress_averaged_over_directions_N_per_m": 0.4, "outer_atoms_move_out_from_slab_middle_A": [{"Al": -0.27}, {"Sc": -0.4}]}, "ground_state": {"method": "r²SCAN", "program": "dft", "energy_above_hull_meV_per_atom": 15, "magnetic_order": "none"}, "notes_on_the_results": {"notes": ["Another cut of this face gives 1.65 J/m²."]}, "run_times": {"this_property": ["The learned potential PET-OMat, first guess at the structure, which DFT may not use (8 atoms): 6 s on 4 vCPUs (Intel Xeon).", "The learned potential PET-OMat, screening and relaxations of candidate slabs, 4 runs (at most 112 atoms): from 23 s (1 face) to 3.9 min (12 faces) on 16 vCPUs, summing to 6.2 min.", "r²SCAN relaxation in a fixed cell, 7 runs (cell with vacuum): from 23 s (16 atoms, 81 k-points, 4 steps) to 3.4 min (48 atoms, 25 k-points, 5 steps) on 16 vCPUs, summing to 12 min.", "r²SCAN single point, 13 runs: from 10 s (16 atoms, 169 k-points, cell with vacuum) to 3.2 min (48 atoms, 52 k-points, cell with vacuum) on 16 vCPUs, summing to 16 min.", "r²SCAN single point (8 atoms, 1,352 k-points): 31 s on 4 vCPUs (Intel Xeon).", "Together these used 9.3 vCPU-hours.", "These runs were for 7 cuts of its faces together."]}}